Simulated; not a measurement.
{"formula": "Cu2InGaSe4", "space_group": "I-42m", "property": "refractive index and optical absorption", "method": {"name": "r²SCAN by independent particles, moved to HSE06's gap, without excitons, local fields, phonons or spin–orbit coupling", "program": "dft"}, "notes": ["Optical spectrum by independent particles, in the DFT code with r²SCAN, without excitons, local fields, phonons or spin–orbit coupling. Every transition is moved up by 0.71 eV, which makes the least direct gap 0.83 eV, as in HSE06. That is also its band gap.", "The remaining notes are on the crystal's structure and ground state.", "r²SCAN puts Cu's and Ag's filled d levels too high, so such a compound's gap is typically 0.6 to 1.1 eV too narrow, and can close."], "caution": "Some of these results are doubtful; see the notes after them.", "structure": {"cell": {"a": 5.708, "c": 11.356}, "sites": [["Cu", "4d", 0, 0.5, 0.25], ["In", "2a", 0, 0, 0], ["Ga", "2b", 0, 0, 0.5], ["Se", "8i", 0.2359, 0.2359, 0.3658]], "relaxed_in": "r²SCAN", "starting_structure": "a calculated one from the Alexandria database"}, "values": {"refractive_index_at_589_nm": null, "onset_of_direct_absorption_at_1_per_μm_eV": null}, "ground_state": {"method": "r²SCAN", "program": "dft", "energy_above_hull_meV_per_atom": 5, "magnetic_order": "none"}, "notes_on_the_results": {"notes": ["The unshifted direct gap is under 0.15 eV. The dipoles grow as one over that gap, and a shift doesn't shrink them, so the absorption near the edge can be far too high. So none of the figures in these notes is given as a value.", "The transition across r²SCAN's least direct gap, at Γ, is allowed: its Kane energy 2|p|²/m is 2.96 eV, as a mean over polarisations (4.4 across c and 0.00 along c). That is summed over the 2 transitions within about 0.03 eV of the lowest. Another strong one lies only 0.10 eV higher, and isn't counted.", "Averaged over polarisations, absorption reaches 1 per μm (10⁴ cm⁻¹) at 0.84 eV, which is 0.01 eV above the band gap of 0.83 eV, and 10 per μm at 2.05 eV. At 589 nm (2.10 eV) it is 11 per μm.", "Some polarisation reaches 1 per μm at 0.83 eV, and at 0.92 eV all of them do, a spread of 0.10 eV. By axis, it is first reached at 0.83 eV across c and 0.92 eV along c.", "Up to 8 eV, the mean ε₂ has peaks of 5.3 at 2.6 eV and 11 at 5.2 eV.", "With the ions held, the mean permittivity is 9.00 in the static limit, for a long-wave index of 3.00 and a birefringence of 0.097. At 589 nm the mean refractive index is 3.12 (3.06 across c and 3.23 along c), with a birefringence of 0.176. That photon's energy lies above the direct gap, so the index there is the real part of a complex one, and can change fast with the wavelength. The mean index doesn't rise from 656 nm to 486, where it is 3.09 and 3.08, so it has no Abbe number.", "Sunlight (AM1.5G) offers 52.9 mA/cm² above the band gap of 0.83 eV, of which a film 500 nm thick on a mirror, with no reflection at its front, absorbs 52.3. With only the radiative loss of a perfect absorber with that gap, the film's efficiency would be 26.2%.", "The shift exceeds the gap that it corrects, so the strength of the absorption near the edge is uncertain."], "on_the_method": {"known_error": "Our tests don't cover a spectrum that fails its checks."}}, "run_times": {"this_property": ["HSE06 single point with band energies, 2 runs (8 atoms, 75 k-points): 27 s (bands at 3 k-points) and 28 s (bands at 2 k-points) on 16 vCPUs (AMD EPYC).", "HSE06 single point (8 atoms, 75 k-points): 31 s on 16 vCPUs (AMD EPYC).", "r²SCAN single point with independent-particle optics, 2 runs (8 atoms, 200 k-points): 33 s (1 k-point for the optics, 11 empty bands) and 9.1 min (35 empty bands) on 4 vCPUs (Intel Xeon).", "Together these used 61 vCPU-minutes."]}}